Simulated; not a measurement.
{"formula": "Ag9Au2Sn", "space_group": "P4/mmm", "property": "Mössbauer parameters", "of": {"nucleus": "119Sn"}, "method": {"name": "r²SCAN", "program": "dft", "known_error": "In our tests its isomer shifts missed 27 measured ones by 0.12 mm/s on average, and its splittings were typically a quarter off, and too large for tin(II)."}, "notes": ["The parameters are for atoms at rest. Velocities are for the γ ray of 23.87 keV.", "The isomer shift is against CaSnO₃ or SnO₂, from the density at the nucleus by a straight line that is fitted to the measured shifts of 27 sites. How well it ranks similar crystals hasn't been tested.", "Spin–orbit coupling is left out, which can move the gradients at and beside Au and Sn. In our tests it moved some heavy elements' by next to nothing, and Bi's in Bi₂Se₃ by over half."], "caution": "Some of these results are doubtful; see the notes after them.", "structure": {"cell": {"a": 4.17, "c": 12.297}, "sites": [["Ag", "1a", 0, 0, 0], ["Ag", "2e", 0, 0.5, 0.5], ["Ag", "2g", 0, 0, 0.3367], ["Ag", "4i", 0, 0.5, 0.1731], ["Au", "2h", 0.5, 0.5, 0.3376], ["Sn", "1c", 0.5, 0.5, 0]], "relaxed_in": "r²SCAN", "starting_structure": "a calculated one from the Alexandria database"}, "values": {"sites": {"Sn": {"isomer_shift_mm_per_s": 2.14, "quadrupole_splitting_mm_per_s": null}}}, "ground_state": {"method": "r²SCAN", "program": "dft", "energy_above_hull_meV_per_atom": 24, "magnetic_order": "none"}, "notes_on_the_results": {"notes": ["At Sn the quadrupole splitting comes out as 0.08 mm/s in size. That isn't given as a value, since a coarser mesh of k-points changes it by 0.07 mm/s."]}, "run_times": {"this_property": ["r²SCAN single point with electric field gradients (12 atoms, 864 k-points): 12 s on 16 vCPUs (AMD EPYC).", "r²SCAN single point with electric field gradients (12 atoms, 392 k-points): 23 s on 4 vCPUs (AMD EPYC).", "Together these used 4.7 vCPU-minutes."]}}